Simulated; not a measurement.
{"formula": "SrFe2As2", "space_group": "I4/mmm", "property": "the optical frequencies, with the atoms that move in each", "method": {"name": "lattice dynamics at Γ, starting from the crystal as relaxed in BEEF-vdW", "program": "VASP 6.6.1", "run_in": "BEEF-vdW", "as_run": ["VASP calculated the vibrations at Γ from displacements in BEEF-vdW, for the relaxed crystal, in its magnetic order and averaged over that order's domains."], "in_general": "The harmonic frequencies at the zone centre of the primitive cell are calculated in the ground state's own method and magnetic order, for a metal or an insulator. They leave out the longitudinal shift, anharmonicity and the rest of the zone, so they can't show that a crystal is stable. Against 15 or more crystals' measurements, r²SCAN's and HSE06's highest frequency was typically 2 or 3% off, more if soft. Our DFT code gives the force constants, or VASP the forces on displaced atoms, from which our own scripts take them. The scripts impose the crystal's symmetry and the acoustic sum rule, and find the modes."}, "notes": ["VASP calculated the vibrations at Γ from displacements in BEEF-vdW, for the relaxed crystal, in its magnetic order and averaged over that order's domains."], "structure": {"cell": {"a": 3.988, "c": 12.379}, "sites": [["Sr", "2a", 0, 0, 0], ["Fe", "4d", 0, 0.5, 0.25], ["As", "4e", 0, 0, 0.3599]], "relaxed_in": "BEEF-vdW", "starting_structure": "a measured one from the Crystallography Open Database"}, "values": {"lowest_optical_vibration_at_Γ_in_cm⁻¹": 97, "highest_vibration_at_Γ_without_the_longitudinal_shift_in_cm⁻¹": 260}, "notes_on_the_results": {"notes": ["Optical vibrations at Γ in cm⁻¹, each with the element that has the largest share of its kinetic energy: 97 (75% Sr), 99 (×2, 75% Sr), 107 (×2, 69% As), 178 (100% As), 208 (100% Fe), 243 (×2, 54% Fe), 251 (59% Fe), 260 (×2, 69% Fe).", "Each element's frequency in cm⁻¹, if one of its atoms moved in every primitive cell, all in step, with the other atoms held, as a root mean square over sites and directions: Sr 86, Fe 203 and As 169. That leaves out the forces between an atom and its own copies, the nearest 4.0 Å away, so an atom that moved alone could be far faster. The root mean square of all the frequencies at Γ, with the three acoustic ones as zero, is 172 cm⁻¹."]}, "run_times": {"this_calculation": ["VASP, BEEF-vdW forces in one displaced cell for Γ phonons, 7 runs (10 atoms, 504 k-points, spin-polarised): 16 min to 1.7 h each on 16 vCPUs (AMD EPYC), summing to 4.8 h."]}}